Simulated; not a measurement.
{"title": "HF breaking the Si–O back bond of (*O)₂SiF₂, on amorphous SiO₂ with 4.1 OH per nm² (after 1 HF), at site 1", "sort": "cleavage of a back bond", "process": "chemical etching, by neutral molecules or atoms in a vacuum, with no ions, light or solvent", "equation": "(*O)₂SiF₂ + HF(g) → (*O)SiF₃ + *OH", "notation": "A star marks an atom that is bound to the rest of the solid, a dot a dangling bond, and (g) one molecule or atom in the gas.", "surface": "amorphous SiO₂ with 4.1 OH per nm². On the reacting Si atom, F took the place of OH. The surface had already been through (*O)₃SiF + HF(g) → (*O)₂SiF₂ + *OH. Each earlier step gave the lowest such product that a search found, whatever its barrier. The values are those of this slab's site 1 alone, and a glass's other sites can differ widely, even with the same formula.", "molecules": ["HF, hydrogen fluoride"], "series": [{"series": "A molecule breaks one of a surface atom's bonds (the proton's relay: none; the surface: amorphous SiO₂ with 4.1 OH per nm²; the site: 1; the bond: to *O (a back bond); the atom's end groups: F₂; the atom's bonds to the solid: 2; the earlier steps: 1 × HF)", "what_changes": "the etchant", "here": "HF"}, {"series": "A molecule breaks one of a surface atom's bonds (the etchant: HF; the surface: amorphous SiO₂ with 4.1 OH per nm²; the site: 1; the bond: to *O (a back bond); the atom's end groups: F₂; the atom's bonds to the solid: 2; the earlier steps: 1 × HF)", "what_changes": "the proton's relay", "here": "none"}, {"series": "A molecule breaks one of a surface atom's bonds (the etchant: HF; the proton's relay: none; the atom's end groups: F₂; the atom's bonds to the solid: 2; the earlier steps: 1 × HF; the kind of bond: one to the solid)", "what_changes": "the surface and its site, and where an atom has unlike bonds the one that breaks", "here": "amorphous SiO₂ with 4.1 OH per nm²; site 1; (*O)₂SiF₂; bond to *O (a back bond)"}, {"series": "A molecule breaks one of a surface atom's bonds (the etchant: HF; the proton's relay: none; the surface: amorphous SiO₂ with 4.1 OH per nm²; the site: 1; the atom's end groups at first: F; the kind of bond: one to the solid; the earlier steps' gas: HF)", "what_changes": "the number of earlier steps on that atom", "here": "1, (*O)₂SiF₂, bond to *O (a back bond)"}, {"series": "A molecule breaks one of a surface atom's bonds (the etchant: HX; the proton's relay: none; the surface: amorphous SiO₂ with 4.1 OH per nm²; the site: 1; the bond: to *O (a back bond); the atom's end groups: X₂; the atom's bonds to the solid: 2; the earlier steps: 1 × HX)", "what_changes": "the halogen X", "here": "F"}], "method": {"slab": "The slab was cut from a glass that the learned potential PET-MAD-S 1.6 quenched from the melt, and that r²SCAN+rVV10 relaxed to zero stress. Its lower part is held, and the cut bonds there are capped with H or OH. That potential chose which silanols to condense, and annealed the top, and r²SCAN+rVV10 then chose among several forms. For this record DFT relaxed all but the 34 held atoms of the slab's 102 (Si₂₉H₁₂O₅₉F₂), in a periodic cell of 12.05 by 12.04 Å at 91° (1.45 nm²) that is 25 Å high.", "dft": "Plane-wave PAW DFT, with a cutoff of 570 eV (around which the plane waves fade out), the Γ point alone, Gaussian smearing of 0.01 eV and a dipole correction. Each gas is one molecule in a box, at the same cutoff. Structures were converged on r²SCAN+rVV10's own forces, to 0.03 eV/Å unless a doubt says otherwise, by our optimiser, in which a learned potential only chooses the next point. Each energy is then a single point with a search for lower electronic states, magnetic ones included. The values in HSE06-D3(BJ), rev-vdW-DF2, RPBE and ωB97M-V are such single points on r²SCAN+rVV10's structures, and not those methods' own minima or saddles. RPBE has no dispersion term, so can put a state that dispersion binds, as it does a large adsorbed molecule, far too high.", "search": "Paths were searched with the potential PET-MAD (PET-MAD-S 1.6, learned from r²SCAN without spin), with D3(BJ) added. From 2 choices of reacting atoms it relaxed 179 poses with the bonds half made, tried to climb from 26 of them to saddles, and drove the bonds from 16 other starts, and found 36 paths, repeats included. 4 of the lowest paths were then tried in DFT. The record gives one that runs downhill from the gas if there is one, and otherwise the lowest, preferring those without side reactions. Each saddle has a negative curvature in DFT, and was followed down on both sides. A lower path, or another reaction altogether, may exist. Any barrier between the gas and the path's start wasn't searched for in DFT. Beside those counts, a second search from 40 new starts, with another learned potential, offered DFT one further path. The lowest product was also sought by a second search, from new starts.", "clusters": "A value “on a cluster” is the slab's in ωB97M-V, plus the named method's less ωB97M-V's on H5F3O2Si2, which is cut from each structure around the reacting atoms, with H on its 4 cut bonds. A gas is its own cluster. Those runs are the DFT code's, all-electron and scalar-relativistic, with the functionals in x2c-TZVPPall with added diffuse functions, and with no counterpoise correction. CCSD(T) is on restricted Hartree–Fock orbitals, with a frozen core and frozen natural orbitals, in x2c-TZVPPall, and MP2 adds the step to x2c-QZVPPall with diffuse functions, without extrapolating. Whatever the cluster leaves out, such as most of a molecule's binding by dispersion, stays the hybrid's. As a test of the cut, the change from r²SCAN+rVV10 to ωB97M-V in the barrier differs by 0.05 eV between cluster and slab, or 4% of that value.", "zero_point_terms": "They are harmonic, from the vibrations of 8 atoms at and around the reacting bonds, with all the others held.", "warnings": "The optimiser's points go through the program's interface for dynamics, which can warn of a trajectory's energy whenever the search jumps to an unrelated structure. A real change of electronic state at a given structure shows against its single point, and is then listed as a doubt."}, "known_errors": ["Where 17 saddles from the same search were set against experiments, mostly for small molecules on silicon and metals, r²SCAN+rVV10's energy from the gas was off by 0.38 eV on average (70% of their mean size), and too low in 16. Against seven measured activation energies of eliminations from silanes, halodisilanes and germanes in the gas, r²SCAN+rVV10 with zero-point terms was off by 0.18 eV on average (8%), and missed our mark on the changes between like reactions (0.28 eV off, or about 100% of their mean size). On those molecules ωB97M-V (7%) and CCSD(T) (5%) met our marks. The highest step of one atom's removal didn't predict the measured activation energies of eight whole etches of Si and SiO₂, and missed our mark. Three of those, all by halogens or their atoms, had a stage for which no path to a stable product was found, and the other five were off by 0.8 eV on average (about 80%).", "In a random 44 steps with a whole barrier, a harder search from another seed moved that by a mean 0.04 eV (3%), and lowered no highest saddle by over 0.05 eV, but in two it found only a barrier 0.3 or 0.5 eV (5 or 48%) higher. Of eight with a partial or stray path, it lowered one by 1.05 eV (75% of those barriers' mean). Of 11 with no barrier, it gave a saddle in one. ", "Energies are electronic ones, extrapolated to no smearing, with no zero-point, thermal or entropy terms and no spin–orbit coupling. They hold for this slab and coverage, and the slab's size wasn't varied for this case.", "A surface that earlier steps prepared may not be in its lowest form. "], "doubts": ["This is one patch of 1.5 nm² of one glass, whose sites differ from each other and from other patches'. It has strained small rings, and hollows about 5 Å deep."], "reacting_bonds": {"mechanism_searched": "The reacting Si atom gains F, and the O atom from which it parts gains H.", "site_and_mechanism": "directly", "bonds_to_form": ["Si74–F103", "O77–H104"], "bonds_to_break": ["F103–H104", "Si74–O77"]}, "outcome": "One saddle was found on the path.", "values": [{"quantity": "barrier", "definition": "The energy of the saddle less that of the adsorbed complex. The path itself starts 0.08 eV above the latter, and no barrier between those two was calculated.", "eV": {"r²SCAN+rVV10": 1.34, "CCSD(T) on a cluster": 1.53, "HSE06-D3(BJ)": 1.43, "rev-vdW-DF2": 1.32, "RPBE": 1.41, "ωB97M-V": 1.43}, "agreement": "The slab's 4 methods with dispersion span 0.11 eV, or 8% of r²SCAN+rVV10's value.", "zero_point_term_to_add_eV": {"r²SCAN+rVV10": -0.09}}, {"quantity": "saddle's energy from the gas", "definition": "The energy of the saddle less that of the reactants apart. It's negative where the saddle lies below the gas's level.", "eV": {"r²SCAN+rVV10": 0.67, "CCSD(T) on a cluster": 0.94, "HSE06-D3(BJ)": 0.83, "rev-vdW-DF2": 0.71, "RPBE": 1.13, "ωB97M-V": 0.82}, "agreement": "The slab's 4 methods with dispersion agree on the sign, and span 0.16 eV, or 24% of r²SCAN+rVV10's value. RPBE, without dispersion, has the same sign as r²SCAN+rVV10.", "zero_point_term_to_add_eV": {"r²SCAN+rVV10": 0.0}}, {"quantity": "reverse barrier", "definition": "The energy of the saddle less that of the path's end.", "eV": {"r²SCAN+rVV10": 1.36, "CCSD(T) on a cluster": 1.54, "HSE06-D3(BJ)": 1.41, "rev-vdW-DF2": 1.34, "RPBE": 1.62, "ωB97M-V": 1.44}, "agreement": "The slab's 4 methods with dispersion span 0.10 eV, or 7% of r²SCAN+rVV10's value.", "zero_point_term_to_add_eV": {"r²SCAN+rVV10": -0.1}}, {"quantity": "adsorption energy", "definition": "The energy of the adsorbed complex less that of the reactants apart. It's negative where the gas binds, before it reacts. Only places near the reacting sites were searched.", "eV": {"r²SCAN+rVV10": -0.68, "CCSD(T) on a cluster": -0.59, "HSE06-D3(BJ)": -0.61, "rev-vdW-DF2": -0.61, "RPBE": -0.28, "ωB97M-V": -0.6}, "agreement": "The slab's 4 methods with dispersion agree on the sign, and span 0.08 eV, or 12% of r²SCAN+rVV10's value. RPBE, without dispersion, has the same sign as r²SCAN+rVV10.", "zero_point_term_to_add_eV": {"r²SCAN+rVV10": 0.08}}, {"quantity": "reaction energy", "definition": "The energy of the path's end less that of the reactants apart. It's negative where the step releases energy. The product is the minimum in which this path ends, and may not be the lowest.", "eV": {"r²SCAN+rVV10": -0.69, "CCSD(T) on a cluster": -0.6, "HSE06-D3(BJ)": -0.58, "rev-vdW-DF2": -0.62, "RPBE": -0.48, "ωB97M-V": -0.62}, "agreement": "The slab's 4 methods with dispersion agree on the sign, and span 0.11 eV, or 16% of r²SCAN+rVV10's value. RPBE, without dispersion, has the same sign as r²SCAN+rVV10.", "zero_point_term_to_add_eV": {"r²SCAN+rVV10": 0.09}}], "rate_constants": {"about": "log₁₀ of rates in s⁻¹ over one saddle at one site, by harmonic transition-state theory. Each takes its method's energies, and r²SCAN+rVV10's quantum vibrations of the atoms that the zero-point terms cover, with those under 50 cm⁻¹ raised to that. The spread is that of the methods with dispersion. It isn't the whole error, since tunnelling, other paths, anharmonic motion and the other atoms' entropy are left out. None is given where a barrier is too low for the theory, or from a molecule that the method binds by under 3kT. They haven't been checked against measurements, and aren't rates of growth or etching.", "tables": [{"of": "From the gas over the saddle. It's for a free site and an ideal gas at 1 Torr, and holds while adsorbed molecules mostly desorb again. None is given where they would mostly fill the site.", "rates": [{"celsius": 25, "log10_per_second": {"r²SCAN+rVV10": null, "CCSD(T) on a cluster": -12.9, "HSE06-D3(BJ)": -11.0, "rev-vdW-DF2": -9.1, "RPBE": -16.2, "ωB97M-V": -10.9}}, {"celsius": 250, "log10_per_second": {"r²SCAN+rVV10": -3.7, "CCSD(T) on a cluster": -6.3, "HSE06-D3(BJ)": -5.2, "rev-vdW-DF2": -4.1, "RPBE": -8.2, "ωB97M-V": -5.2}, "spread_in_decades": 2.6}, {"celsius": 600, "log10_per_second": {"r²SCAN+rVV10": -1.2, "CCSD(T) on a cluster": -2.7, "HSE06-D3(BJ)": -2.1, "rev-vdW-DF2": -1.4, "RPBE": -3.8, "ωB97M-V": -2.1}, "spread_in_decades": 1.5}]}, {"of": "From the adsorbed complex over the saddle. The molecule can desorb instead, so this doesn't rank gases by how readily they react.", "rates": [{"celsius": 25, "log10_per_second": {"r²SCAN+rVV10": -8.9, "CCSD(T) on a cluster": -12.2, "HSE06-D3(BJ)": -10.4, "rev-vdW-DF2": -8.6, "RPBE": -10.1, "ωB97M-V": -10.3}, "spread_in_decades": 3.6}, {"celsius": 250, "log10_per_second": {"r²SCAN+rVV10": 0.2, "CCSD(T) on a cluster": -1.6, "HSE06-D3(BJ)": -0.7, "rev-vdW-DF2": 0.4, "RPBE": -0.4, "ωB97M-V": -0.6}, "spread_in_decades": 2.0}, {"celsius": 600, "log10_per_second": {"r²SCAN+rVV10": 5.1, "CCSD(T) on a cluster": 4.0, "HSE06-D3(BJ)": 4.5, "rev-vdW-DF2": 5.2, "RPBE": null, "ωB97M-V": 4.6}, "spread_in_decades": 1.2}]}, {"of": "Backwards from the path's end over the saddle.", "rates": [{"celsius": 25, "log10_per_second": {"r²SCAN+rVV10": -9.3, "CCSD(T) on a cluster": -12.3, "HSE06-D3(BJ)": -10.1, "rev-vdW-DF2": -9.0, "RPBE": -13.7, "ωB97M-V": -10.8}, "spread_in_decades": 3.3}, {"celsius": 250, "log10_per_second": {"r²SCAN+rVV10": -0.1, "CCSD(T) on a cluster": -1.9, "HSE06-D3(BJ)": -0.6, "rev-vdW-DF2": 0.0, "RPBE": -2.7, "ωB97M-V": -1.0}, "spread_in_decades": 1.9}, {"celsius": 600, "log10_per_second": {"r²SCAN+rVV10": 4.7, "CCSD(T) on a cluster": 3.7, "HSE06-D3(BJ)": 4.4, "rev-vdW-DF2": 4.8, "RPBE": 3.2, "ωB97M-V": 4.2}, "spread_in_decades": 1.1}]}]}, "notes": ["A separate search over sites and conformers found no product of this equation alone that lies more than 0.05 eV below this path's."], "states": {"about": "All of these are r²SCAN+rVV10's, unless a key names another method. An atom's number is its place in the cell, and a bonded neighbour is any atom within about 1.3 times the sum of the covalent radii, which at a saddle can be a mere contact. Energies count from the surface before the step, with any arriving gas far away. An imaginary wavenumber is from DFT's curvature along a direction that the optimiser's model gave, so its size is a lower limit. Stiff vibrations are the harmonic ones above 1300 cm⁻¹, of the atoms around the reacting bonds alone. A slab's gap and edges are those of the whole thin slab at its k-points, surface states and underside included, so they aren't the material's own. Where a molecule has no bound empty level, its LUMO is a state of its box. The dipole is the whole cell's, and is positive where its positive end is on top.", "in_order": [{"state": "the surface before the step", "is": "a minimum", "lengths_Å": {"Si74–O77": 1.61}, "bonded_neighbours_Å": {"Si74": "F100 1.57, F101 1.58, O78 1.59, O77 1.61", "O77": "Si74 1.61, Si69 1.62"}, "bader_charges_e": {"Si74": 3.38, "O77": -1.67}, "gap_eV": {"r²SCAN+rVV10": 6.34, "HSE06-D3(BJ)": 7.43}, "band_edges_from_the_vacuum_eV": {"r²SCAN+rVV10": {"highest_filled": -8.04, "lowest_empty": -1.7}, "HSE06-D3(BJ)": {"highest_filled": -8.97, "lowest_empty": -1.54}}, "dipole_e_Å": -0.29, "angles_deg": {"Si74–O77–Si69": 133}}, {"state": "the arriving gas", "is": "a molecule of HF", "lengths_Å": {"F103–H104": 0.92}, "stiff_vibrations_per_cm": [4095], "bonded_neighbours_Å": {"F103": "H104 0.92", "H104": "F103 0.92"}, "bader_charges_e": {"F103": -0.72, "H104": 0.72}, "homo_lumo_gap_eV": {"r²SCAN+rVV10": 9.73, "HSE06-D3(BJ)": 10.74}}, {"state": "the adsorbed complex", "is": "a minimum off the path, the lowest that was found with the gas whole, which may lie at another site", "energy_eV": -0.68, "lengths_Å": {"F103–H104": 0.96, "H104–O92": 1.58, "F103–H99": 1.76}, "stiff_vibrations_per_cm": [3302], "bonded_neighbours_Å": {"O92": "H93 0.96, Si71 1.65", "H99": "O98 0.97", "F103": "H104 0.96", "H104": "F103 0.96"}, "bader_charges_e": {"O92": -1.43, "H99": 0.66, "F103": -0.78, "H104": 0.74, "sum over the atoms from the gas": -0.04}, "gap_eV": {"r²SCAN+rVV10": 6.32, "HSE06-D3(BJ)": 7.43}, "dipole_e_Å": -0.39}, {"state": "the path's start", "is": "a minimum", "energy_eV": -0.59, "lengths_Å": {"Si74–F103": 4.45, "O77–H104": 2.94, "F103–H104": 0.95, "Si74–O77": 1.6}}, {"state": "the saddle", "is": "a saddle", "energy_eV": 0.67, "lengths_Å": {"Si74–F103": 1.88, "O77–H104": 1.19, "F103–H104": 1.18, "Si74–O77": 1.74}, "angles_deg": {"H104–F103–Si74": 77, "O77–Si74–F103": 72, "F103–H104–O77": 129, "Si74–O77–H104": 82}, "imaginary_wavenumber_per_cm": 805, "stiff_vibrations_per_cm": [1943], "bonded_neighbours_Å": {"Si74": "F100 1.57, F101 1.59, F103 1.88, O78 1.65, O77 1.74", "O77": "H104 1.19, Si69 1.66, Si74 1.74", "F103": "H104 1.18, Si74 1.88", "H104": "F103 1.18, O77 1.19"}, "bader_charges_e": {"Si74": 3.38, "O77": -1.59, "F103": -0.79, "H104": 0.69, "sum over the atoms from the gas": -0.1}, "gap_eV": {"r²SCAN+rVV10": 6.38, "HSE06-D3(BJ)": 7.49}, "dipole_e_Å": -0.38}, {"state": "the path's end", "is": "a minimum", "energy_eV": -0.69, "lengths_Å": {"Si74–F103": 1.57, "O77–H104": 0.97, "F103–H104": 3.02, "Si74–O77": 2.98}, "stiff_vibrations_per_cm": [3589], "bonded_neighbours_Å": {"Si74": "F100 1.56, F101 1.57, F103 1.57, O78 1.60", "O77": "H104 0.97, Si69 1.61", "F103": "Si74 1.57", "H104": "O77 0.97"}, "bader_charges_e": {"Si74": 3.39, "O77": -1.48, "F103": -0.86, "H104": 0.65, "sum over the atoms from the gas": -0.22}, "gap_eV": {"r²SCAN+rVV10": 6.43, "HSE06-D3(BJ)": 7.54}, "dipole_e_Å": -0.35}]}, "structures": {"about": "Positions in Å of the reacting groups and the atoms that hold them, with the vacuum along +z. The minima and saddles are r²SCAN+rVV10's. The slab is periodic in its plane, so two bonded atoms may be printed a cell apart.", "the path's start": "Si69 6.31 -0.99 14.38; Si74 8.05 0.64 16.12; O77 6.90 0.37 15.04; O78 9.50 0.23 15.60; F100 7.76 -0.12 17.46; F101 8.02 2.18 16.47; F103 4.73 1.70 13.36; H104 5.41 2.36 13.46", "the saddle": "Si69 6.32 -1.00 14.38; Si74 8.07 0.95 16.10; O77 6.78 0.46 15.03; O78 9.19 -0.02 15.35; F100 7.90 0.26 17.50; F101 8.95 2.28 16.16; F103 6.60 2.08 16.41; H104 6.21 1.35 15.57", "the path's end": "Si69 6.28 -0.81 14.40; Si74 8.92 0.85 16.92; O77 6.71 0.65 14.93; O78 9.54 0.18 15.61; F100 7.81 -0.04 17.53; F101 10.05 1.00 18.00; F103 8.38 2.30 16.67; H104 6.58 1.45 14.40"}, "run_times": ["r²SCAN+rVV10 relaxation, with the learned potential PET-MAD choosing the steps, 14 runs (100 to 104 atoms): 40 to 102 s each on 16 vCPUs (AMD EPYC, Intel Xeon).", "r²SCAN+rVV10 single point, with a search for lower electronic states, 17 runs (100 to 104 atoms): 41 to 96 s each on 16 vCPUs (AMD EPYC).", "search for the lowest product with the learned potential PET-MAD and D3(BJ), 2 runs (102 to 104 atoms): 647 to 750 s each on 16 vCPUs (AMD EPYC).", "r²SCAN+rVV10 relaxation of a molecule in the DFT code, with the learned potential PET-MAD choosing the steps (2 atoms): 11 s on 8 vCPUs (AMD EPYC).", "r²SCAN+rVV10 single point of a molecule in the DFT code, with a search for lower electronic states (2 atoms): 17 s on 8 vCPUs (AMD EPYC).", "relaxations with the learned potential PET-MAD and D3(BJ) (102 atoms): 536 s on 8 vCPUs (AMD EPYC).", "search for the step's paths with the learned potential PET-MAD and D3(BJ) (104 atoms): 2,726 s on 16 vCPUs (AMD EPYC).", "starts for a second search with the learned potential PET-MAD and D3(BJ) (104 atoms): 352 s on 8 vCPUs (AMD EPYC).", "searches for saddles and their ends with a learned potential, and not DFT (104 atoms): 56 s on one shared H100.", "single points on a second search's paths with the learned potential PET-MAD and D3(BJ) (104 atoms): 65 s on 4 vCPUs (Intel Xeon).", "r²SCAN+rVV10 search for saddles and their ends in the DFT code, with the learned potential PET-MAD choosing the steps (104 atoms): 973 s on 16 vCPUs (AMD EPYC).", "first guesses at the step's saddles with the learned potential PET-MAD and D3(BJ) (104 atoms): 793 s on 16 vCPUs (AMD EPYC).", "relaxations with a learned potential, and not DFT (104 atoms): 61 s on one shared H100.", "checks of the proposed structures with the learned potential PET-MAD and D3(BJ) (104 atoms): 23 s on 8 vCPUs (AMD EPYC).", "rev-vdW-DF2 single point of a molecule in the DFT code, with a search for lower electronic states (2 atoms): 9 s on 8 vCPUs (AMD EPYC).", "RPBE single point of a molecule in the DFT code, with a search for lower electronic states (2 atoms): 6 s on 8 vCPUs (AMD EPYC).", "HSE06-D3(BJ) single point of a molecule in the DFT code, with a search for lower electronic states (2 atoms): 12 s on 8 vCPUs (AMD EPYC).", "ωB97M-V single point of a molecule in the DFT code, with a search for lower electronic states (2 atoms): 30 s on 8 vCPUs (AMD EPYC).", "rev-vdW-DF2 single point, with a search for lower electronic states (102 atoms): 50 s on 16 vCPUs (AMD EPYC).", "RPBE single point, with a search for lower electronic states (102 atoms): 37 s on 16 vCPUs (AMD EPYC).", "HSE06-D3(BJ) single point, with a search for lower electronic states (102 atoms): 16 s on one H200.", "ωB97M-V single point, with a search for lower electronic states (102 atoms): 26 s on one H200.", "rev-vdW-DF2 single points on 3 structures in the DFT code, with a search for lower electronic states (104 atoms): 115 s on 16 vCPUs (AMD EPYC).", "RPBE single points on 3 structures in the DFT code, with a search for lower electronic states (104 atoms): 106 s on 16 vCPUs (AMD EPYC).", "HSE06-D3(BJ) single points on 3 structures in the DFT code, with a search for lower electronic states (104 atoms): 43 s on one H200.", "ωB97M-V single points on 3 structures in the DFT code, with a search for lower electronic states (104 atoms): 67 s on one H200.", "r²SCAN+rVV10 force constants by finite differences in the DFT code, 4 runs (102 to 104 atoms): 320 to 453 s each on 16 vCPUs (AMD EPYC).", "r²SCAN+rVV10 force constants by finite differences in the DFT code (2 atoms): 25 s on 8 vCPUs (AMD EPYC).", "single points of a molecule or a capped cluster in HSE06-D3(BJ), ωB97M-V, r²SCAN+rVV10, in a triple-zeta basis, in the DFT code, 5 runs (2 to 12 atoms): 3 to 22 s each on 8 vCPUs (AMD EPYC, Intel Xeon).", "CCSD(T) of a molecule or a capped cluster in a triple-zeta basis, with MP2 in a quadruple-zeta one, in the DFT code, 4 runs (10 to 12 atoms): 29 to 45 s each on 16 vCPUs (AMD EPYC).", "CCSD(T) of a molecule or a capped cluster in a triple-zeta basis, with MP2 in a quadruple-zeta one, in the DFT code (2 atoms): 4 s on 8 vCPUs (AMD EPYC)."]}